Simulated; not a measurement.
{"material": "amorphous Sc₀.₉Zr₀.₁O₁.₅₅ on 4H-SiC", "family": "amorphous insulators on GaN and silicon carbide", "design": {"channel": "4H-SiC", "host": "Sc", "guest": "Zr", "share": 0.1, "nitrogen": 0}, "what": "one cell of amorphous Sc₀.₉Zr₀.₁O₁.₅₅", "formula": "Sc36Zr4O62", "method": "Quenched from the melt with the learned potential PET-MAD, which also gave the vibrations, and relaxed with its cell in r²SCAN (our DFT code). The gap with vibrations is from one snapshot, so its difference from the gap at rest is noisy. A gap is at Γ. It passes over one filled level for every 20 anions, and up to as many empty ones that are spread over fewer than ten atoms. Our DFT code is version 0.2.0, and VASP is version 6.6.1, in our patched build r10. PET-MAD gives forces in two ways, as the gradient of its energy and by a quicker direct prediction, which needn't agree with it. This cell was quenched with the gradient, and the glasses in the method's own check against measurements with the direct forces. The optical permittivity is from r²SCAN in VASP.", "check_against_measurements": {"summary": "Barriers for holes were compared with 18 photoemission values from three groups, mostly of simple oxides on GaN. A change of insulator within one group's values was 0.63 eV off, against 1.03 eV for predicting no change, but among the metal oxides alone it was hardly better than predicting no change. Barriers for electrons failed the same check (1.6 eV off, no better than no change), and oxynitrides, the interface's own dipole and the other properties are unchecked.", "properties": {"barrier for holes": {"bar": "missed, with an error in a change of 0.63 eV, where 0.5 was allowed and predicting no change gives 1.03", "least_change_taken_as_resolved": "0.65 eV"}}, "failed": {"barrier for electrons": "an error in a change of 1.63 eV, against a bar of 0.50 and 1.60 for predicting no change"}}, "known_limit": "Against 12 measured cases on GaN and SiC, ten of this method's conduction edges were within about 0.8 eV, as often high as low. MgO's was about 3 eV too low, and that of an oxide of Al and Ti 1.5 eV too high. So a change in the barrier for electrons between insulators was no better than predicting none.", "caveats": ["By our own rule, a cell is partly crystallised if its cations' strongest Bragg peak is over half a perfect crystal's. Glassy ones have 0.15 to 0.4 of it, and some lie between.", "The hybrid's gaps of these glasses can miss those of real films by about 2 eV either way. Silica's is 9.9 eV against a measured 8.9 (Afanas'ev and Stesmans, 2000), and MgO's barriers on GaN are 2.3 eV for holes and 0.1 for electrons, against a measured 1.2 and 2.8 (Supardan and colleagues, 2019)."], "quench_ps": 14.4, "partly_crystallised": false, "density_g_cm3": 3.847, "optical_permittivity_zz": 4.163, "gap_ev": {"r2scan": 4.167, "hse06": 5.369, "dielectric_dependent_pbe0": 6.037, "dielectric_dependent_pbe0_with_vibrations": 5.717}, "cations": {"Sc": {"anions_around": 5.833, "median_bond_angstrom": 2.098}, "Zr": {"anions_around": 6.75, "median_bond_angstrom": 2.129}}, "largest_force_left_ev_angstrom": 0.023, "structure_from_learned_potential": {"lattice_angstrom": [[10.872, 0.0, 0.0], [0.0, 10.872, 0.0], [0.0, 0.0, 10.872]], "sites_fractional": [["O", 0.6194, 0.7287, 0.1291], ["Sc", 0.8115, 0.4804, 0.5413], ["Sc", 0.5746, 0.9434, 0.6063], ["Sc", 0.7826, 0.7109, 0.7431], ["O", 0.4556, 0.7757, 0.3543], ["O", 0.016, 0.159, 0.4427], ["O", 0.2235, 0.3321, 0.1737], ["Sc", 0.3935, 0.0914, 0.0842], ["Sc", 0.5962, 0.4536, 0.7507], ["Sc", 0.2605, 0.7088, 0.4178], ["O", 0.7486, 0.2937, 0.1717], ["O", 0.0846, 0.0083, 0.2112], ["Sc", 0.4633, 0.395, 0.0239], ["Sc", 0.2678, 0.5727, 0.8046], ["O", 0.7537, 0.1867, 0.9414], ["O", 0.9325, 0.3432, 0.6551], ["O", 0.4999, 0.2466, 0.1363], ["O", 0.6394, 0.6063, 0.8541], ["Sc", 0.509, 0.7148, 0.7737], ["O", 0.5365, 0.0558, 0.9587], ["Sc", 0.026, 0.7794, 0.8749], ["Sc", 0.1043, 0.1338, 0.8645], ["O", 0.8535, 0.7184, 0.9117], ["O", 0.65, 0.0995, 0.7063], ["O", 0.6645, 0.599, 0.6151], ["Sc", 0.9993, 0.7143, 0.5408], ["O", 0.0553, 0.8377, 0.044], ["Sc", 0.2303, 0.5089, 0.1219], ["O", 0.0594, 0.5478, 0.1341], ["Sc", 0.3137, 0.1333, 0.5911], ["O", 0.7504, 0.957, 0.031], ["O", 0.8577, 0.6305, 0.4264], ["Sc", 0.7431, 0.7056, 0.2916], ["O", 0.1858, 0.4464, 0.6721], ["O", 0.375, 0.5692, 0.4667], ["O", 0.3782, 0.9024, 0.1069], ["O", 0.182, 0.7401, 0.5932], ["Sc", 0.892, 0.288, 0.0155], ["O", 0.8491, 0.4527, 0.9186], ["O", 0.9766, 0.906, 0.4763], ["O", 0.3988, 0.0254, 0.7203], ["Zr", 0.9933, 0.4604, 0.8002], ["Sc", 0.0291, 0.9797, 0.65], ["O", 0.0465, 0.3124, 0.8978], ["Zr", 0.9757, 0.5355, 0.2895], ["O", 0.8129, 0.5668, 0.1928], ["Sc", 0.3456, 0.4261, 0.577], ["O", 0.564, 0.0092, 0.2083], ["O", 0.2444, 0.1375, 0.9889], ["Sc", 0.5343, 0.6688, 0.4924], ["O", 0.691, 0.3451, 0.633], ["O", 0.2811, 0.6755, 0.1959], ["Sc", 0.5889, 0.2276, 0.5129], ["O", 0.0924, 0.6468, 0.3842], ["O", 0.8252, 0.0815, 0.247], ["O", 0.2619, 0.2896, 0.4695], ["O", 0.9822, 0.4013, 0.4209], ["O", 0.4463, 0.2688, 0.6395], ["O", 0.2093, 0.9855, 0.5533], ["Sc", 0.1161, 0.0021, 0.3903], ["O", 0.5274, 0.3291, 0.8679], ["O", 0.3198, 0.4962, 0.9607], ["O", 0.5124, 0.325, 0.3853], ["O", 0.146, 0.1743, 0.6824], ["O", 0.6031, 0.5829, 0.3384], ["Sc", 0.1264, 0.1772, 0.1381], ["Sc", 0.8095, 0.9606, 0.3974], ["Sc", 0.4238, 0.96, 0.3263], ["Sc", 0.8133, 0.2015, 0.6563], ["O", 0.0948, 0.6092, 0.8556], ["O", 0.6085, 0.486, 0.0779], ["Sc", 0.6737, 0.1367, 0.1096], ["Sc", 0.7521, 0.5912, 0.011], ["O", 0.9824, 0.2934, 0.1878], ["Sc", 0.467, 0.6497, 0.2149], ["O", 0.1316, 0.9338, 0.7978], ["Sc", 0.5034, 0.159, 0.8024], ["O", 0.3405, 0.7456, 0.8305], ["O", 0.7633, 0.1354, 0.4872], ["Sc", 0.0878, 0.3043, 0.5495], ["Zr", 0.8761, 0.2443, 0.3314], ["O", 0.4351, 0.5387, 0.7114], ["Sc", 0.2819, 0.8675, 0.6948], ["O", 0.4556, 0.7977, 0.6128], ["O", 0.9345, 0.8197, 0.699], ["O", 0.9053, 0.0739, 0.7543], ["O", 0.2436, 0.8772, 0.3351], ["O", 0.6497, 0.8529, 0.7681], ["O", 0.6773, 0.8538, 0.4731], ["Sc", 0.3521, 0.2924, 0.2939], ["O", 0.7493, 0.372, 0.3941], ["O", 0.9132, 0.5837, 0.6656], ["O", 0.8503, 0.8452, 0.2575], ["Sc", 0.2075, 0.8432, 0.1524], ["Sc", 0.5744, 0.8923, 0.0675], ["Sc", 0.9246, 0.9548, 0.1224], ["O", 0.3115, 0.1109, 0.2582], ["O", 0.4807, 0.0622, 0.4806], ["Zr", 0.6229, 0.4109, 0.2538], ["O", 0.9876, 0.1123, 0.0142], ["O", 0.417, 0.4667, 0.2081], ["Sc", 0.7506, 0.0212, 0.8587]]}, "structure_after_r2scan": {"lattice_angstrom": [[10.784, -0.05, 0.208], [-0.05, 10.992, 0.002], [0.208, 0.002, 10.839]], "sites_fractional": [["O", 0.6224, 0.7279, 0.1279], ["Sc", 0.7865, 0.5013, 0.5479], ["Sc", 0.566, 0.9461, 0.6149], ["Sc", 0.7762, 0.7187, 0.7506], ["O", 0.4562, 0.773, 0.3501], ["O", 0.0178, 0.155, 0.4403], ["O", 0.2611, 0.3148, 0.1517], ["Sc", 0.4038, 0.0847, 0.0864], ["Sc", 0.586, 0.4486, 0.7683], ["Sc", 0.255, 0.7047, 0.4155], ["O", 0.7617, 0.2971, 0.1748], ["O", 0.0924, 0.0038, 0.2042], ["Sc", 0.4477, 0.3824, 0.0428], ["Sc", 0.2633, 0.5671, 0.8229], ["O", 0.762, 0.1888, 0.9481], ["O", 0.9298, 0.35, 0.6389], ["O", 0.5099, 0.2373, 0.1445], ["O", 0.6323, 0.6057, 0.8594], ["Sc", 0.5032, 0.7094, 0.7713], ["O", 0.5462, 0.0538, 0.9539], ["Sc", 0.022, 0.7784, 0.8739], ["Sc", 0.1205, 0.1336, 0.8582], ["O", 0.847, 0.7197, 0.9164], ["O", 0.6361, 0.1102, 0.7045], ["O", 0.6496, 0.6154, 0.6225], ["Sc", 0.9911, 0.7228, 0.5392], ["O", 0.0583, 0.8317, 0.0427], ["Sc", 0.2279, 0.4993, 0.1445], ["O", 0.0557, 0.536, 0.1438], ["Sc", 0.3103, 0.1301, 0.5866], ["O", 0.7573, 0.959, 0.0267], ["O", 0.8487, 0.643, 0.4284], ["Sc", 0.7412, 0.7123, 0.2848], ["O", 0.1796, 0.4442, 0.676], ["O", 0.3712, 0.5733, 0.4786], ["O", 0.3825, 0.8988, 0.0996], ["O", 0.1723, 0.7475, 0.5882], ["Sc", 0.9045, 0.2873, 0.0114], ["O", 0.8487, 0.449, 0.917], ["O", 0.9729, 0.9094, 0.4754], ["O", 0.3889, 0.0224, 0.7191], ["Zr", 0.9923, 0.4588, 0.787], ["Sc", 0.0235, 0.9841, 0.6478], ["O", 0.0499, 0.312, 0.8832], ["Zr", 0.9637, 0.534, 0.3001], ["O", 0.8053, 0.5677, 0.1905], ["Sc", 0.3429, 0.4269, 0.5851], ["O", 0.565, 0.0039, 0.2054], ["O", 0.2701, 0.1373, 0.9708], ["Sc", 0.5273, 0.6762, 0.4913], ["O", 0.681, 0.3559, 0.6326], ["O", 0.2837, 0.6697, 0.2009], ["Sc", 0.5813, 0.2212, 0.5247], ["O", 0.0854, 0.6456, 0.386], ["O", 0.8302, 0.0853, 0.2437], ["O", 0.2734, 0.2882, 0.4701], ["O", 0.0252, 0.3906, 0.3935], ["O", 0.4355, 0.2664, 0.6496], ["O", 0.2093, 0.9838, 0.5465], ["Sc", 0.12, 0.9996, 0.3849], ["O", 0.5149, 0.3235, 0.8809], ["O", 0.3188, 0.5029, 0.9804], ["O", 0.5364, 0.3201, 0.3857], ["O", 0.1406, 0.1702, 0.6737], ["O", 0.6047, 0.5858, 0.3441], ["Sc", 0.1413, 0.1697, 0.1299], ["Sc", 0.8098, 0.9684, 0.3961], ["Sc", 0.4251, 0.955, 0.3296], ["Sc", 0.8086, 0.2116, 0.6508], ["O", 0.0849, 0.6081, 0.8497], ["O", 0.5972, 0.486, 0.0855], ["Sc", 0.6829, 0.1378, 0.1178], ["Sc", 0.7486, 0.5859, 0.01], ["O", 0.0004, 0.2785, 0.1763], ["Sc", 0.4702, 0.6398, 0.2131], ["O", 0.1241, 0.9383, 0.7955], ["Sc", 0.48, 0.1573, 0.8093], ["O", 0.3291, 0.7399, 0.8285], ["O", 0.7626, 0.1536, 0.4805], ["Sc", 0.0907, 0.3016, 0.5397], ["Zr", 0.8905, 0.2482, 0.3274], ["O", 0.4284, 0.5309, 0.7232], ["Sc", 0.2747, 0.8644, 0.6931], ["O", 0.4491, 0.7999, 0.6152], ["O", 0.9289, 0.8228, 0.7016], ["O", 0.8889, 0.0774, 0.74], ["O", 0.2429, 0.8708, 0.3309], ["O", 0.6389, 0.8552, 0.7734], ["O", 0.6711, 0.8688, 0.4752], ["Sc", 0.3705, 0.2826, 0.2976], ["O", 0.7914, 0.4046, 0.3814], ["O", 0.9004, 0.5876, 0.6646], ["O", 0.8505, 0.852, 0.2569], ["Sc", 0.2117, 0.8352, 0.1489], ["Sc", 0.5823, 0.8892, 0.0627], ["Sc", 0.9305, 0.9558, 0.1168], ["O", 0.3144, 0.1028, 0.2628], ["O", 0.4773, 0.0632, 0.4813], ["Zr", 0.6409, 0.4193, 0.2557], ["O", 0.0044, 0.1087, 0.0061], ["O", 0.4145, 0.4614, 0.2294], ["Sc", 0.7375, 0.0323, 0.8579]]}, "run_times": ["r²SCAN and HSE06 on the channel's crystal in our DFT code (8 atoms): 8 s on 16 vCPUs (Intel Xeon).", "melt and quench of the insulator on the channel with PET-MAD, 10 runs (282 atoms): 1,263 to 1,778 s each on 16 vCPUs (AMD EPYC).", "r²SCAN relaxation of the stack in our DFT code, 10 runs (378 atoms): 177 to 737 s each on 16 vCPUs (AMD EPYC, Intel Xeon).", "melt, quench and vibrations of the glass with PET-MAD, on its energy's gradient, 6 runs (102 atoms): 2,835 to 3,327 s each on 4 vCPUs (AMD EPYC).", "r²SCAN relaxation of the glass in our DFT code, 6 runs (102 atoms): 79 to 308 s each on 16 vCPUs (AMD EPYC, Intel Xeon).", "levels of the glass in our DFT code, once with HSE06 and twice with dielectric-dependent PBE0, 6 runs (102 atoms): 194 to 347 s each on 16 vCPUs (AMD EPYC, Intel Xeon)."]}